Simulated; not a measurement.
{"formula": "TiCrAs2", "space_group": "P-3m1", "property": "magnetic moments under pressure", "method": {"name": "r²SCAN, from cells of slightly less and more volume with the shape and atoms relaxed, at 0 K", "program": "dft", "known_error": "In our tests of r²SCAN on three strongly magnetic metals, the net moment's fall with pressure was within 12% of the measured one in two of them, but three times too small in YFe₂, and in 29 crystals whose d ln m/d ln V was 1 or more, another meta-GGA found no magnetic order in half, and typically differed by a factor of two in the rest."}, "notes": ["The remaining notes are on the crystal's structure and ground state.", "A non-collinear magnetic order, of which none was calculated, may be lower.", "r²SCAN can give a metal moments that are too large, or that the real one lacks, and can choose the wrong order."], "caution": "The crystal's structure or ground state is in some doubt; see the notes after the results.", "values": {"log_moment_slope_with_log_volume": 0.87, "hydrostatic_bulk_modulus_GPa": 106}, "structure": {"cell": {"a": 3.619, "c": 6.014}, "sites": [["Ti", "1a", 0, 0, 0], ["Cr", "1b", 0, 0, 0.5], ["As", "2d", "1/3", "2/3", 0.2593]], "relaxed_in": "r²SCAN", "starting_structure": "a calculated one from the Materials Project"}, "ground_state": {"method": "r²SCAN", "program": "dft", "energy_above_hull_meV_per_atom": 0, "magnetic_order": "antiferromagnetic"}, "notes_on_the_results": {"notes": ["With 2% less and more volume (steps of 0.02 in ln V), and the shape and atoms relaxed, in the same magnetic order, the pressure changes by +2.21 and −2.03 GPa, which is a bulk modulus of 106 GPa. Each 1% of volume changes a by 0.36% and c by 0.29%.", "The integral of the spin density's size, which is 0.93 μB per atom, changes by −1.75% when squeezed and by +1.72% when stretched, so d ln m/d ln V is 0.87.", "The remaining notes are on the crystal's structure and ground state.", "In its magnetic order, a distortion strains the crystal by up to 0.7% and shifts atoms by up to 0.10 Å, which is averaged out in the structure that is given."]}, "run_times": {"this_property": ["r²SCAN relaxation in a fixed cell, 7 runs (16 atoms, 320 k-points, spin-polarised): from 34 s (1 step) to 1.8 min (5 steps) on 16 vCPUs (AMD EPYC), summing to 9.2 min."]}}